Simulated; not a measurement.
{"formula": "RbNiVO4", "space_group": "R-3", "property": "relaxed structure and formation energy", "method": {"name": "r²SCAN+U (U = 2.4 eV on Ni and 1 eV on V)", "program": "dft", "known_error": "On oxides and halides with a U in our tests, it missed measured formation enthalpies by 0.03 eV per atom and volumes by 1% on average. Its competing phases and elements may have used any of our builds. Put on one zero, their energies agreed within 0.13 meV per atom in nine of ten, but about one magnetic run in fifty ended in another state."}, "notes": ["A learned potential took the relaxation's first steps, and DFT finished it. No distortion of lower symmetry was looked for, except any that an order of spins or orbitals brings, so the crystal may be unstable against one.", "The hull is built from a list of measured and predicted phases of these elements, in the same method. Most of those were relaxed by a learned potential and then loosely by DFT, which in a few left the potential's cell as it was.", "The energies of the metals with a U, and of O₂, F₂ and Cl₂, each have a shift that is fitted to measured formation enthalpies.", "A label such as O1 counts that element's sites, in the structure's order.", "The formation energy is relative to bcc Rb, Ni's fitted energy, V's fitted energy and O₂'s fitted energy.", "Our list of phases has no other structure of this formula, so none was compared.", "In our tests on oxides of divalent Mn or Ni, the gap in r²SCAN with a U was mostly too narrow, by up to 1.8 eV.", "r²SCAN+U can choose the wrong magnetic order, or give one to a crystal that really has none."], "values": {"formation_energy_eV_per_atom": -2.095, "energy_above_hull_meV_per_atom": 0, "band_gap_eV": 3.12, "gap_is_direct": true, "least_direct_gap_eV": 3.12, "density_g_per_cm3": 3.93, "volume_Å3_per_atom": 15.64, "magnetic_order": "antiferromagnetic", "kind_of_order_is_decided_in_this_method": true, "net_moment_μB_per_formula_unit": 0.0, "dimensions_of_bonding": 3, "is_polar": false, "nearest_neighbours_Å": {"V–O": 1.69, "Ni–O": 2.06, "Rb–O": 2.9}, "neighbours": {"Rb": "7 O (1 at 2.90, 3 at 2.93 and 3 at 2.95 Å)", "Ni": "6 O (3 at 2.06 and 3 at 2.07 Å) [NiO₆ octahedron]", "V": "4 O (1 at 1.69 and 3 at 1.73 Å) [VO₄ tetrahedron]", "O1": "1 V at 1.69 Å and 4 Rb (1 at 2.90 and 3 at 2.93 Å)", "O2": "1 V at 1.73 Å, 2 Ni at 2.06 and 2.07 Å and 1 Rb at 2.95 Å"}, "shortest_distances_of_other_pairs_Å": {"Ni–Ni": 2.92, "Ni–V": 3.37, "V–V": 3.43, "Rb–V": 3.47, "Rb–Ni": 3.62, "Rb–Rb": 3.99}, "lowest_mixture_of_other_formulas": [{"formula": "RbVO3", "space_group": "Pbcm", "share_of_atoms": 0.714, "formation_energy_eV_per_atom": -2.426, "structure_is_from": "the Materials Project"}, {"formula": "NiO", "space_group": "Fm-3m", "share_of_atoms": 0.286, "formation_energy_eV_per_atom": -1.234, "structure_is_from": "the Materials Project"}], "energy_above_that_mixture_meV_per_atom": -9}, "structure": {"cell": {"a": 5.057, "c": 29.669}, "sites": [["Rb", "6c", 0, 0, 0.2124], ["Ni", "6c", 0, 0, 0.3345], ["V", "6c", 0, 0, 0.0577], ["O", "6c", 0, 0, 0.1146], ["O", "18f", 0.0051, 0.3435, 0.6273]], "relaxed_in": "r²SCAN+U (U = 2.4 eV on Ni and 1 eV on V)", "before_relaxation": {"source": "a guess, made by putting other elements into another crystal's structure, and relaxing or resizing it with learned potentials", "space_group": "R-3", "cell": {"a": 5.038, "c": 29.661}, "sites": [["Rb", "6c", 0, 0, 0.2121], ["Ni", "6c", 0, 0, 0.3344], ["V", "6c", 0, 0, 0.0574], ["O", "6c", 0, 0, 0.1147], ["O", "18f", 0.0025, 0.3405, 0.6279]]}}, "notes_on_the_results": {"notes": ["Through its 6 O, Ni shares edges with 3 Ni, and corners with 6 V. Through its 4 O, V shares corners with 6 Ni. That count leaves out Rb.", "The relaxed crystal is itself among the listed phases, one built by analogy with a form of RbNiAsO₄.", "Occupations of the d shells' natural orbitals, out of 1 for each spin, with U = 2.4 eV on Ni and 1 eV on V: Ni, majority 1.00 × 3, 0.99 × 2 and minority 0.99 × 3, 0.14 × 2; V, 0.36, 0.35 × 2, 0.29 × 2 in both spins.", "The band gap is direct, at a point near k = (0.33, 0.33, 0.19). Here k is in the reciprocal axes of the conventional cell."]}, "run_times": {"relaxation_and_ground_state": ["The learned potential PET-OMat, first guess at the structure, which DFT may not use (14 atoms): 8 s on 4 vCPUs (Intel Xeon).", "r²SCAN+U single point, 6 runs: from 11 s (14 atoms, 32 k-points, light settings) to 29 s (28 atoms, 16 k-points, spin-polarised, light settings) on 4 vCPUs (Intel Xeon), summing to 1.8 min.", "r²SCAN+U single point, 6 runs (spin-polarised): from 10 s (28 atoms, 16 k-points, light settings) to 25 s (14 atoms, 242 k-points) on 16 vCPUs (Intel Xeon), summing to 93 s.", "r²SCAN+U relaxation (14 atoms, 49 k-points, spin-polarised, 6 steps): 11 s on 16 vCPUs (Intel Xeon).", "r²SCAN+U single point with band energies, 3 runs (14 atoms, 242 k-points, spin-polarised): from 29 s (bands at 45 k-points) to 40 s (bands at 60 k-points) on 16 vCPUs (Intel Xeon), summing to 1.7 min.", "Together these used 62 vCPU-minutes."]}}